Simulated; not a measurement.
{"fragment": "Al(CH3)3", "formula": "AlC3H9", "covered_by": "Rh*, 16 in the cell, or 15.8 a nm²", "face": "RhAl(110)", "about": "Part of a network of reactions for the thermal atomic layer deposition of RhAl on itself. The slab was cut from the crystal at rev-vdW-DF2's lattice (a = 2.990 Å), and is 6.4 Å thick, with its lowest 50% of atoms held and Al and Rh outermost. In rev-vdW-DF2 it had the lowest surface energy of 8 endings of 5 low-index faces that aren't polar, each in its smallest cell, at chemical potentials midway between those of the film's equilibria with its two neighbouring solids. In rev-vdW-DF2's tests of this slab with Cl, CO and an adatom, a finer k-mesh than the energies' moved an energy of adsorption by up to 0.04 eV (2.3%), a wider cell (where the site was the same) by 0.009 eV (0.5%), and more held layers by 0.06 eV (3.7%), where the percentages are of those energies' mean size.", "method": "Plane-wave PAW DFT in our DFT code. rev-vdW-DF2 made the structures and vibrations, from starts that learned potentials proposed, and r²SCAN+rVV10, optB88-vdW and RPBE are single points on those structures. optB88-vdW is close kin to rev-vdW-DF2, so their agreement shows little. RPBE has no dispersion, so it binds large fragments too weakly, to the slab and to each other. A star marks what is adsorbed. Energies are electronic, with no zero-point energy unless they say so. PET-MAD ran with D3 dispersion. The slab is Al32Rh32, with its lowest 32 atoms held, in a cell of 1.01 nm² by 25 Å, with a dipole correction. Its k-mesh is 2×2 shifted for structures and 3×3 for energies, which are extrapolated from a Gaussian smearing of 0.2 eV. Each energy had a search for lower electronic states. rev-vdW-DF2's also tested for a magnet, and the other methods have spin only where it found one. In a bond or a structure the slab's atoms are marked (s) and the layer's (l), and z is from the slab's highest atom under the layer alone. Atoms count as bonded within 1.22 times the sum of their covalent radii plus 0.1 Å, and hollows of different stacking aren't told apart. Wavenumbers are with the slab held still, so by the reduced mass the stretch of a bond to one of its atoms is too low, by up to about half where that atom is much the lighter. The layer is held still too, so the stretch of a heavy atom's bond to one of its light atoms can be several times too low. The layer serves as the surface. Its atoms stay near their places in the lowest arrangement found in which all touch the slab, and none of the slab's moves by over about 1.8 Å. Each energy is taken against that layer alone. Whatever the equation names is added to the whole layer. Whether such a layer would form, or last at a process's temperature, isn't tested here.", "the_layer_alone_in_rev-vdW-DF2": {"copies_by_their_bonds": {"Rh to 1 Al and 2 Rh": 6, "Rh to 2 Al and 1 Rh": 6, "Rh to 2 Al and 2 Rh": 4}, "contacts_of_bonding_length_between_copies": {"Rh–Rh": 44}}, "known_errors": ["Against 9 binding energies of H, O and small molecules on Ru, Rh and Ir, derived from measurements, the mean absolute error was 0.33 eV (29% of the mean size) in rev-vdW-DF2, 0.49 (43%) in r²SCAN+rVV10, 0.33 (29%) in optB88-vdW and 0.29 (25%) in RPBE. In rev-vdW-DF2, all of them were too strong. RPBE's error is mostly that of NH₃ and two alkanes, which it binds too weakly or not at all. In rev-vdW-DF2, 7 differences between them of over 0.2 eV (0.61 on average) were 25% off, and 100% had the right sign. So rev-vdW-DF2 missed our pass mark (0.2 eV and 25%, with differences under 50% off and 85% right in sign). Trends between faces are barely tested. No measured case had a halogen, a precursor or a large ligand, or was on Mo or a compound.", "In all 26 whole reactions that were checked against tabulated enthalpies (of metal halides, carbonyls and RuO₄), all four methods put the way from the gaseous precursor to the film too far uphill, by a mean 1.6 to 1.9 eV a molecule (47% to 57% of the mean size). Their spread doesn't show this error, and how it's shared among the steps is unknown.", "That check is of clean faces. Among spectators only two values were checked, water's binding among O on Ru and CO's barrier to burning among O on Rh (with 0.44 of a layer, against the measured 0.5), and the mean absolute error was 0.18 eV (20% of the mean size) in rev-vdW-DF2, 0.33 (37%) in r²SCAN+rVV10, 0.18 (21%) in optB88-vdW and 0.27 (30%) in RPBE. These are too few for a pass.", "A lower arrangement may exist. A fragment that is no step's reactant has seldom had such a start.", "Of 161 random states and tops on covered faces, a search twice as long from another seed found one lower by over 0.1 eV for 29 (18%), by 1.12 eV at most, and only a higher one for 25. It found one for 1 of the 2 that had none.", "In 14 random cases with no spin in the narrower cells, VASP's r²SCAN+rVV10 gave the saddles' heights over their two ends within 0.008 eV of this program's on average (1.0% of their mean size), and 0.04 eV at worst."], "search": "The learned potential PET-MAD relaxed 112 starts, and then 64 changes to the lowest. The starts brought the free molecule down onto the layer, and as that could bond its centre to the surface, 48 more were docked. Another learned potential relaxed the lowest again, with more starts. DFT relaxed 5 of the proposed structures.", "reaction": "Al(CH3)3(g) → Al(CH3)3*", "its_energy_eV": {"covered": {"rev-vdW-DF2": -2.52, "r²SCAN+rVV10": -2.83, "optB88-vdW": -2.49, "RPBE": -1.24, "range": "1.59 eV, 70% of their mean size (0.34 eV without RPBE)", "signs": "agree"}, "clean": {"rev-vdW-DF2": -1.47, "r²SCAN+rVV10": -1.67, "optB88-vdW": -1.43, "RPBE": -0.42}}, "rise_from_the_clean_face_eV": {"rev-vdW-DF2": -1.05, "r²SCAN+rVV10": -1.16, "optB88-vdW": -1.07, "RPBE": -0.82, "range": "0.34 eV, 33% of their mean size (0.11 eV without RPBE)", "signs": "agree"}, "in_rev-vdW-DF2": {"bonded": "Al to 3 Rh; C to 1 Rh (×2)", "bonded_on_the_clean_face": "Al to 2 Al and 2 Rh; C to 1 Rh", "bonds_to_the_slab_Å": {"Al1–Rh(l)": [2.44, 2.47, 2.47], "C2–Rh(l)": [2.12], "C6–Rh(l)": [2.09]}, "own_bonds_Å": {"Al1–C2": 2.46, "Al1–C10": 1.95}, "bader_charge_e": 0.91, "bader_charges_e": {"Al1": 2.07, "C2": -0.27, "C6": -0.22, "C10": -0.72}, "work_function_eV": {"the_layer_alone": 5.35, "with_it": 4.69}, "wavenumbers_cm-1": "58 76 83 89 103 112 138 151 166 173 180 273 435 451 633 641 652 669 677 699 726 1171 1175 1198 1353 1365 1373 1390 1394 1405 2747 2843 2883 2917 2939 2986 2995 3016 3021", "structure_Å": "Al1 0.00 0.00 3.99; C2 -2.37 -0.59 4.30; H3 -2.20 -1.55 4.80; H4 -2.06 0.23 4.98; H5 -3.46 -0.44 4.20; C6 -0.26 2.67 4.34; H7 -1.16 2.34 4.90; H8 -0.34 3.77 4.25; H9 0.65 2.47 4.94; C10 0.69 -0.39 5.77; H11 0.61 -1.46 5.98; H12 1.76 -0.12 5.82; H13 0.16 0.16 6.57; Rh(l) -1.66 -0.59 2.31; Rh(l) 0.98 -0.46 1.77; Rh(l) -0.18 1.89 2.40"}, "doubts": ["Some of these results are doubtful; see the notes after them."], "notes_on_the_results": {"doubts": ["In rev-vdW-DF2 4 of 5 starts of Al(CH3)3* didn't stay as they were. The lowest of those became Al(CH3)* + 2 CH3*, 0.28 eV below the given state, which may be short-lived.", "On PET-MAD 67 of 112 starts of Al(CH3)3* broke up, so it may split as it lands. Its state is only the lowest that stayed whole."]}, "run_times": ["a search for a fragment's layers with the learned potential PET-MAD (88 atoms): 1,387 s on 16 vCPUs (AMD EPYC).", "anneals by molecular dynamics, and relaxations with a learned potential, and not DFT (80 atoms): 131 s on one shared H100.", "relaxations with a learned potential, and not DFT, 2 runs (80 to 93 atoms): 2 to 19 s each on one shared H100.", "rev-vdW-DF2 relaxation of a slab in our DFT code, 10 runs (80 to 93 atoms): 60 to 585 s each on 16 vCPUs (AMD EPYC, Intel Xeon).", "rev-vdW-DF2 single point on a slab in our DFT code, with a search for lower electronic states, 4 runs (80 to 93 atoms): 24 to 343 s each on 16 vCPUs (AMD EPYC, Intel Xeon).", "a search for a fragment's poses with the learned potential PET-MAD (93 atoms): 1,025 s on 16 vCPUs (Intel Xeon).", "r²SCAN+rVV10 single point on a slab in our DFT code, with a search for lower electronic states, 2 runs (80 to 93 atoms): 101 to 124 s each on 16 vCPUs (AMD EPYC, Intel Xeon).", "optB88-vdW single point on a slab in our DFT code, with a search for lower electronic states, 2 runs (80 to 93 atoms): 48 to 56 s each on 16 vCPUs (AMD EPYC, Intel Xeon).", "RPBE single point on a slab in our DFT code, with a search for lower electronic states, 2 runs (80 to 93 atoms): 52 to 63 s each on 16 vCPUs (AMD EPYC, Intel Xeon).", "rev-vdW-DF2 force constants of an adsorbate by finite differences in our DFT code, 3 runs (93 atoms): 296 to 955 s each on 16 vCPUs (AMD EPYC, Intel Xeon)."]}